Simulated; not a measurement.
{"formula": "RbKSn2Br6", "space_group": "R3", "property": "refractive index and optical absorption", "method": {"name": "r²SCAN+rVV10 by independent particles, moved to HSE06's gap, without excitons, local fields, phonons or spin–orbit coupling", "program": "dft", "known_error": "In our tests on 54 crystals with direct gaps over 1.2 eV, it missed the refractive index measured below the gap by 3% on average, while Abbe numbers were about a quarter too high, and absorption near the edge was often only half the measured."}, "notes": ["The onsets share the error of HSE06's gap. In our tests on 31 oxides and halides of Zn, Cd, Ga, In, Ge, Sn or Sb, HSE06's gap was nearly always narrower than the measured one, by 0.55 eV on average.", "If this is a halide perovskite, its gap with the coupling is far too narrow: in our tests by 0.5 eV with germanium, and in static cubic cells by 1.1 to 2.1 with tin and 1.5 with lead.", "The remaining notes are on the crystal's structure and ground state.", "The gap of a halide in r²SCAN+rVV10 is typically 25 to 35% too narrow, by our tests.", "With spin–orbit coupling a gap in r²SCAN+rVV10 is usually too narrow, so it needn't be nearer the real one than the gap without."], "caution": "Some of these results are doubtful; see the notes after them.", "structure": {"cell": {"a": 8.309, "c": 18.324}, "sites": [["Rb", "3a", 0, 0, 0], ["K", "3a", 0, 0, 0.4858], ["Sn", "3a", 0, 0, 0.2558], ["Sn", "3a", 0, 0, 0.7592], ["Br", "9b", 0.0433, 0.4124, 0.5139], ["Br", "9b", 0.0399, 0.6139, 0.0115]], "relaxed_in": "r²SCAN+rVV10", "starting_structure": "a calculated one from the Alexandria database"}, "values": {"refractive_index_at_long_wavelengths": 2.07, "electronic_permittivity": 4.29, "refractive_index_at_589_nm": 2.24, "refractive_index_at_589_nm_by_polarisation": {"across c": 2.27, "along c": 2.17}, "birefringence_at_long_wavelengths": 0.074, "birefringence_at_589_nm": 0.102, "abbe_number": 6.6, "onset_of_direct_absorption_at_1_per_μm_eV": 2.76, "onset_above_band_gap_eV": 0.01, "onset_of_direct_absorption_at_10_per_μm_eV": 3.12, "direct_absorption_at_589_nm_per_μm": 0, "efficiency_of_an_ideal_solar_cell_0.5_μm_thick_by_direct_absorption_percent": 7.5}, "ground_state": {"method": "r²SCAN+rVV10", "program": "dft", "energy_above_hull_meV_per_atom": 40, "magnetic_order": "none"}, "notes_on_the_results": {"notes": ["Every transition is moved up by 0.34 eV, which makes the least direct gap 2.76 eV, as in HSE06. That is also its band gap.", "The transition across r²SCAN+rVV10's least direct gap, at Γ, is allowed: its Kane energy 2|p|²/m is 4.18 eV, as a mean over polarisations (6.3 across c and 0.00 along c). That is summed over the 2 transitions within about 0.03 eV of the lowest.", "Some polarisation reaches 1 per μm at 2.76 eV, and at 2.85 eV all of them do, a spread of 0.09 eV. By axis, it is first reached at 2.76 eV across c and 2.85 eV along c.", "Up to 10 eV, the mean ε₂, smoothed by 0.1 eV, has peaks of 4.6 at 3.6 eV, 5.1 at 5.4 eV and 3.9 at 8.7 eV.", "Sunlight (AM1.5G) offers 3.5 mA/cm² above the band gap of 2.76 eV, of which a film 500 nm thick on a mirror, with no reflection at its front, absorbs 3.3. With only the radiative loss of a perfect absorber with that gap, a film's efficiency would be 7.5%.", "Spin–orbit coupling, which is left out, narrows the least direct gap by 0.26 eV, and may move the onsets by as much. The Abbe number would be lower, with the edge so near to blue light.", "The remaining notes are on the crystal's structure and ground state.", "The crystal's relaxation moved far from the starting structure."]}, "run_times": {"this_property": ["HSE06 single point with band energies (10 atoms, 3×3×3 k-mesh, bands at 2 k-points): 37 s on 16 vCPUs (Intel Xeon).", "r²SCAN+rVV10 single point with independent-particle optics (10 atoms, 4×4×4 k-mesh, 106 bands, k·p interpolation between the k-points): 72 s on 4 vCPUs (Intel Xeon).", "r²SCAN+rVV10 single point with independent-particle optics (10 atoms, 4×4×4 k-mesh, 1 k-point for the optics, 22 empty bands): 50 s on 4 vCPUs (Intel Xeon).", "Together these used 18 vCPU-minutes."]}}